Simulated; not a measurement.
{"reaction": "[CaH2]2 → 2 CaH2", "what": "Splitting the dimer of calcium dihydride, in the gas", "about": "Each species is calculated as one uncharged molecule in vacuum, in its lowest form found, whatever its form in a real solid, liquid or vapour. Molecules are chosen to fill series, and some have never been made.", "series": ["Splitting the dimer of MH2, in the gas", "Splitting the dimer of CaZ2, in the gas"], "method": {"program": "The DFT code, in Gaussian basis sets, with all electrons and scalar relativity (X2C).", "structures": "Shapes, conformers and spins were searched with the learned potential OrbMol-v2. The lowest few of each spin were then relaxed in PBE0-D3(BJ), which also gave the harmonic vibrations. That used x2c-TZVPPall on C and H, and the energies' basis on other atoms.", "energies": "Single points on those structures, each with a search for lower electronic states, in x2c-TZVPPall (quadruple zeta from K on) with added diffuse functions, and with no counterpoise correction. Open shells are unrestricted, and so is a singlet where that lowers it. Each species has the spin that is lowest in ωB97M-V, which is the main method. ωB97M(2) is a double hybrid.", "CCSD(T)": "On restricted Hartree–Fock orbitals, in x2c-TZVPPall, plus MP2's change on going to x2c-QZVPPall with added diffuse functions. Hf to Hg instead have cc-pwCVTZ-PP and cc-pwCVQZ-PP, with core potentials. The valence is correlated, with any shells just under it, and the rest is frozen. It isn't extrapolated to a complete basis.", "thermal_terms": "An ideal gas at 1 bar, of rigid rotors with PBE0-D3(BJ)'s unscaled harmonic vibrations. The entropy of modes under about 100 cm⁻¹ is damped by Grimme's formula. Only one conformer counts, so entropies and free energies of floppy molecules are rough. All the methods share these terms, and the spin–orbit shift.", "charges_and_bond_orders": "Intrinsic charges and spin populations come from the DFT code's own form of intrinsic atomic orbitals, and bond orders are Wiberg–Mayer indices in similar orbitals.", "spin_orbit_coupling": "Only degenerate radicals' first-order lowering is counted, from their PBE0 orbitals, or for a free atom from the DFT code's built-in PBE atom."}, "check_against_measurements": "This reaction counts as unchecked, as the check had too few cases like it. On 20 measured enthalpies of splitting dimers (halides of Li, Na, K, Al, Ga, In, Sn and Fe, and Al2Me6), ωB97M-V is off by a mean of 5 kJ/mol (3.1%), and passes the marks that were set beforehand.", "check_of_the_search": "Of 139 random reactions that were searched again, with 2.5 times the effort and other random starts, 0 of 263 species and 2 of 32 saddles came out over 4 kJ/mol lower. The largest fall in a barrier was 41 kJ/mol (13%). The reaction enthalpies moved by a mean of 0.1 kJ/mol (0.04%). That leaves out 1 whose repeat hadn't ended.", "products_less_reactants": {"enthalpy_at_298_K_kJ_per_mol": {"ωB97M-V": 214.2, "PBE0-D3(BJ)": 227.7, "r²SCAN-D4": 236.2, "ωB97M(2)": 218.2, "CCSD(T)": 223.5}, "agreement": "The 5 values agree on its sign. They span 22 kJ/mol, or 10% of ωB97M-V's.", "its_parts_kJ_per_mol": {"ωB97M-V electronic energy": 226.8, "spin–orbit shift": 0.0, "PBE0-D3(BJ) zero-point energy": -19.5, "heating to 298 K": 6.8}, "PBE0-D3(BJ)_entropy_at_298_K_J_per_mol_K": 158, "ωB97M-V_Gibbs_energy_at_1_bar_kJ_per_mol": {"298 K": 167, "500 K": 135, "700 K": 104}, "D3(BJ)_dispersion's_part_of_PBE0's_value_kJ_per_mol": 5.5}, "ceilings_on_the_rate": {"method": "A rough ceiling, as no path was searched: the equilibrium constant, times the rate at which the two products would rejoin if every collision of hard spheres 5 Å across did so, and at most kT/h. A barrier to rejoining, a change of spin or the need to line up makes the real rate lower, perhaps by powers of ten. It's the forward rate alone, in the high-pressure limit, so a small molecule at a reactor's pressure can be far slower, and a surface far faster. The rates aren't checked against measurements, and an error of 10 kJ/mol changes one 8-fold at 300 °C. The methods share their entropies, whose error can be tenfold too, and isn't in the spread.", "200 °C": {"log10_of_the_rate_per_s": {"ωB97M-V": -5.8, "PBE0-D3(BJ)": -7.3, "r²SCAN-D4": -8.2, "ωB97M(2)": -6.2, "CCSD(T)": -6.8}, "spread_across_methods_in_powers_of_ten": 2.4, "in_ωB97M-V": {"set_by": "the products' parting", "ΔH_kJ_per_mol": 214, "log10_of_the_prefactor_of_exp(−ΔH/RT)_per_s": 17.9}}, "300 °C": {"log10_of_the_rate_per_s": {"ωB97M-V": -1.7, "PBE0-D3(BJ)": -2.9, "r²SCAN-D4": -3.7, "ωB97M(2)": -2.1, "CCSD(T)": -2.6}, "spread_across_methods_in_powers_of_ten": 2.0, "in_ωB97M-V": {"set_by": "the products' parting", "ΔH_kJ_per_mol": 213, "log10_of_the_prefactor_of_exp(−ΔH/RT)_per_s": 17.7}}, "400 °C": {"log10_of_the_rate_per_s": {"ωB97M-V": 1.1, "PBE0-D3(BJ)": 0.1, "r²SCAN-D4": -0.6, "ωB97M(2)": 0.8, "CCSD(T)": 0.4}, "spread_across_methods_in_powers_of_ten": 1.7, "in_ωB97M-V": {"set_by": "the products' parting", "ΔH_kJ_per_mol": 212, "log10_of_the_prefactor_of_exp(−ΔH/RT)_per_s": 17.6}}}, "species": [{"species": "[CaH2]2", "name": "calcium dihydride dimer", "formula": "H4Ca2", "spin": "singlet", "starts_relaxed": {"by the learned potential": 56, "by DFT, until clearly higher": 4}, "in_PBE0-D3(BJ)": {"bonds_to_the_centre": [{"ligand": "H", "count": 3, "binds": "bridging", "distances_Å": {"Ca–H": [2.069, 2.284]}, "sum_of_those_bonds'_orders": 0.46, "ligand's_intrinsic_charge_e": -0.81}, {"ligand": "H", "count": 1, "distances_Å": {"Ca–H": 2.038}, "bond_order": 0.5, "relaxed_force_constant_N_per_m": 89, "ligand's_intrinsic_charge_e": -0.73}], "angles_degrees": {"H–Ca–H": [82, 83]}, "distance_between_the_centres_Å": 2.996, "bond_order_between_the_centres": 0.06, "centre's_charge_e": {"intrinsic": 1.6, "Bader": 1.46}, "dipole_moment_D": 10.24, "highest_filled_level_eV": -5.22, "orbital_gap_eV": 3.31, "zero_point_energy_kJ_per_mol": 53.7, "entropy_at_298_K_J_per_mol_K": 285, "strongest_harmonic_infrared_bands_[cm⁻¹,km/mol]": [[238, 499], [605, 879], [904, 971], [1099, 1029], [1255, 626]], "atoms_Å": "Ca 0.000 0.000 0.000; H 0.999 -0.607 1.707; H 1.759 -0.592 -0.913; Ca 2.851 0.400 0.829; H 4.790 0.672 1.393; H 1.074 1.738 0.319"}}, {"species": "CaH2", "name": "calcium dihydride", "formula": "H2Ca", "spin": "singlet", "starts_relaxed": {"by the learned potential": 8, "by DFT, until clearly higher": 3}, "in_PBE0-D3(BJ)": {"bonds_to_the_centre": [{"ligand": "H", "count": 2, "distances_Å": {"Ca–H": 2.018}, "bond_order": 0.49, "relaxed_force_constant_N_per_m": 93, "ligand's_intrinsic_charge_e": -0.74}], "angles_degrees": {"H–Ca–H": [141]}, "centre's_charge_e": {"intrinsic": 1.49, "Bader": 1.53}, "dipole_moment_D": 4.21, "highest_filled_level_eV": -5.78, "orbital_gap_eV": 4.16, "zero_point_energy_kJ_per_mol": 17.1, "entropy_at_298_K_J_per_mol_K": 221, "strongest_harmonic_infrared_bands_[cm⁻¹,km/mol]": [[275, 580], [1255, 939], [1334, 44]], "atoms_Å": "Ca 0.000 0.000 0.000; H -1.878 -0.164 0.721; H 1.313 -0.969 -1.187"}}], "notes_on_the_results": {"remarks": ["The dimer is bridged by 3 H."]}, "run_times": ["search over shapes, conformers and spins, with the learned potential OrbMol-v2, 2 runs (3 to 6 atoms): 15 to 54 s each on 4 vCPUs (AMD EPYC).", "PBE0-D3(BJ) relaxations and vibrations, in the DFT code, 2 runs (3 to 6 atoms): 40 to 120 s each on 4 vCPUs (AMD EPYC).", "single points in four functionals, with PBE0's charges and bond orders, in the DFT code, 2 runs (3 to 6 atoms): 20 to 52 s each on 4 vCPUs (AMD EPYC).", "CCSD(T) in a triple-zeta basis, and MP2 in a quadruple-zeta one, in the DFT code (6 atoms): 14 s on 8 vCPUs (AMD EPYC).", "CCSD(T) in a triple-zeta basis, and MP2 in a quadruple-zeta one, in the DFT code (3 atoms): 7 s on 4 vCPUs (AMD EPYC)."]}